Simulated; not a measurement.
{"formula": "AgGaSe2", "space_group": "I-42d", "property": "point defect", "of": {"defect": "Se vacancy"}, "method": {"name": "r²SCAN supercell at one k-point, searched from several starting structures in PBEsol, corrected for its size, and set against HSE06's band edges", "program": "VASP 6.6.1, with our DFT code for the band edges and the permittivity, and pydefect 0.10.1 for the correction", "known_error": "Seven anion vacancies' levels were 0.6 eV from measured ones on average; formation energies were 0.5 eV off for Schottky and Frenkel pairs, nearly all in halides, and a like calculation of neutral oxygen vacancies was 0.8 eV off."}, "notes": ["Only the nearest neighbours are listed, so longer bonds may be left out.", "The remaining notes are on the crystal's structure and ground state.", "r²SCAN puts Cu's and Ag's filled d levels too high, so such a compound's gap is typically 0.6 to 1.1 eV too narrow, and can close."], "caution": "Some of these results are doubtful; see the notes after them.", "structure": {"cell": {"a": 6.016, "c": 10.995}, "sites": [["Ag", "4a", 0, 0, 0], ["Ga", "4b", 0, 0, 0.5], ["Se", "8d", 0.2823, 0.25, 0.125]], "relaxed_in": "r²SCAN", "starting_structure": "a measured one from the Crystallography Open Database"}, "values": {"host_band_gap_eV": 1.4, "stable_charges": [2, 0, -1], "transition_levels": [{"charges": "+2/0", "above_valence_band_eV": 0.56, "below_conduction_band_eV": 0.84}, {"charges": "0/-1", "above_valence_band_eV": 0.98, "below_conduction_band_eV": 0.42}], "formation_energy_with_fermi_level_at_valence_band_top_eV": {"+2": 0.77, "+1": 1.92, "0": 1.9, "-1": 2.88, "-2": 4.38}, "formation_energy_with_fermi_level_in_mid_gap_eV": 1.9, "growth_for_these_energies": {"favours_the_defect": "most", "chemical_potentials_from_elements_at_0_K_eV": {"Se": -0.78}, "in_equilibrium_with": ["elemental Ag", "solid GaSe from the Materials Project"]}, "opposite_growth": {"chemical_potentials_from_elements_at_0_K_eV": {"Se": 0.0}, "in_equilibrium_with": ["elemental Se"], "adds_to_formation_energy_eV": 0.78}, "unpaired_electrons": {"+2": 0, "0": 0, "-1": 1}, "capture_of_a_carrier": {"charge_before": -1, "captures": "hole", "zero_phonon_line_eV": 0.98, "relaxation_energy_eV": 0.08, "mean_phonon_energy_meV": null, "huang_rhys_factor": null, "classical_barrier_to_nonradiative_capture_eV": null, "emission_peak_if_radiative_eV": 0.9, "emission_width_at_300_K_eV": 0.15}}, "ground_state": {"method": "r²SCAN", "program": "our DFT code", "energy_above_hull_meV_per_atom": 0, "magnetic_order": "none"}, "notes_on_the_results": {"notes": ["Charges from +2 to −2 were calculated, in a supercell of 48 atoms whose images lie 11.0 Å apart. There, at one mean-value k-point, away from Γ, VASP relaxed 13 defect structures with PBEsol, and then, with r²SCAN, the best at each charge that the defect held. A relaxation stops, often at its first step in the second functional, once it is predicted to gain under 4 meV more in the first or 8 meV in the second, and that gain is counted. One that runs out of steps may have up to 50 meV left. The size correction (after Kumagai and Oba) uses a static permittivity of 10.6.", "Aligned by the mean electrostatic potential, HSE06's valence-band top lies 0.36 eV below r²SCAN's, and its conduction-band bottom 0.23 eV above r²SCAN's, whose gap is 0.81 eV with the supercell's settings. Unless it is said below, a deep level stays put while those edges move, so its depth changes by that edge's shift.", "The level (+2/0) takes more than one electron at once (negative U), and there the charge +1 lies 0.58 eV higher.", "At a charge of +2, its 2 nearest Ga (at first 2.42 Å away) move about 0.85 Å outwards, and its 2 nearest Ag (at first 2.65 Å away) move about 0.65 Å outwards. At a charge of 0, its 2 nearest Ga (at first 2.42 Å away) move about 0.5 Å inwards, and its 2 nearest Ag (at first 2.65 Å away) move about 0.65 Å outwards. At a charge of −1, with one unpaired electron and 52% of the atoms' spin on two Ga and two Se, one Ag atom nearby moves 1.4 Å towards the site, and then has 2 Ga at 2.69 to 2.85 Å, 2 Ag at 2.73 to 3.50 Å and 2 Se at 2.82 to 3.04 Å, while one other Ag atom moves 1.4 Å towards the site.", "At a charge of −1 the defect can capture a hole from the valence-band top, which frees 0.98 eV. The atoms then rearrange, by 34.2 amu^½ Å in mass-weighted distance, and give 0.08 eV to phonons, so the emission peaks at 0.90 eV. Of that relaxation, 0.06 eV is the correction for the cell's size, mostly for the ions' polarisation beyond it. The motion and its forces are only those within the cell. An atom moves by 1.5 Å or more, so that distance is too long if a like site lies nearer. They relax too little within the cell for the phonons' energy to be told from noise, but by a classical estimate the band is 0.15 eV wide at half its height at 300 K. As it came, that energy is 48 meV, for a Huang–Rhys factor of 1.7, which is only for information. The two states' parabolas cross 2.5 eV up, which is the classical barrier to capture without light. Any error in HSE06's gap passes into these energies. One pair of parabolas doesn't describe so long a move, so the phonons' energy, the Huang–Rhys factor and the barrier can't be trusted. With so little relaxation the barrier can't be told from noise either. In our tests in GaN, this method's emission peaks were 0.15 to 0.9 eV too low.", "These further numbers aren't settled. At a charge of +1 the search for a trapped electron found one that is bound by 0.27 eV, but only 24% of it lies on its leading atom. The distortion that traps the electron costs 0.41 eV, so that its light would peak at 0.72 eV."]}, "run_times": {"this_property": ["Our DFT code, r²SCAN single point (8 atoms, 75 k-points): 5 s on 4 vCPUs (Intel Xeon 6975P-C).", "Our DFT code, HSE06 single point with band energies (8 atoms, 75 k-points, bands at 2 k-points): 47 s on 16 vCPUs (AMD EPYC).", "Our DFT code, r²SCAN single point with band energies (8 atoms, 5×5×5 k-mesh, bands at 4 k-points): 12 s on 4 vCPUs (AMD EPYC).", "Our DFT code, r²SCAN DFPT Γ-point phonons, permittivity and Born charges with their ground state (8 atoms, 5×5×5 k-mesh, 5×5×5 k-mesh for the density and further k-points of its own for the field's response): 45 s on 16 vCPUs (AMD EPYC).", "pydefect, finite-size charge corrections, 19 runs: 2 to 3 s each on 4 vCPUs (AMD EPYC), summing to 41 s.", "Its runs, timed or not, include those on the perfect crystal, and any on an element, but not those behind its hull of competing phases."]}}